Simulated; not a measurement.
{"material": "amorphous SiO₂/largely crystalline HfO₂ with an oxide layer of 50% Cs and 50% Sc", "family": "dipole layers between amorphous silica and largely crystalline hafnia", "design": {"dopant": "Cs", "codopant": "Sc", "share": 50}, "added_cations_1e14_per_cm2": {"Cs": 3.63, "Sc": 3.63}, "method": "Learned potentials made this structure. NEP89 quenched the two films, and PET-MAD relaxed them, and then, with every mass set to 25 u, melted the middle of the stack at 5000 K, held it at 3200 K for 4.5 ps, cooled it to 1400 K in 9 ps and then to 100 K, and relaxed it. r²SCAN at 500 eV (PAW, Γ point, dipole correction) then relaxed it for up to 12 steps, towards 0.12 eV/Å. Atoms tagged 0 stayed where the potentials put them, and those tagged 2 moved as one body. The undoped stacks' and crystalline oxides' values were calculated beforehand in the DFT code, with the same PAW files. A threshold shift is the vacuum step of a blank, which is the same stack with a layer of HfO₂, less this stack's.", "check_against_measurements": "This method missed its check: for six elements, differences between mean shifts were 0.32 V off, where 0.25 was allowed and predicting no change gives 0.44. That supports a large change's direction, and not its size. The other quantities are unchecked. No measured shift was compared for Cs. Measured with Sc alone, in other stacks: −0.05 V for a whole film of its oxide, with fixed charge taken out (Adachi et al., ECS Transactions 11(4), 157, 2007).", "limits": "There is no silicon channel, gate metal or fixed charge, and the layer was put at the interface by hand. The potentials have no explicit long-range electrostatics. PET-MAD's energies favour large dipoles more than r²SCAN's do, so it probably exaggerates differences between layers. The slab's free faces can set its gap. The melt's height is fixed by an assumed volume for each oxide, which the added thickness mostly repeats.", "note": "This is one small glass. Its step scatters from glass to glass by 0.6 to 1.2 V, depending on the layer, so only the mean of many is a prediction. A state's shares are as the DFT code divides it among the atoms, and another division would give other shares.", "zero_of_the_shifts": "The blank only adds HfO₂ to HfO₂, which should shift nothing, yet its vacuum step lies 0.26 ± 0.05 V from that of the stack with no layer, for an unknown cause. So the zero of these shifts is unsure by about that much, and those from the blank were mostly more negative than the measured ones.", "threshold_shift_of_all_cells_V": {"mean": -1.004, "standard_error": 0.094, "cells": 127, "mean_from_the_stack_with_no_layer": -0.738}, "r2SCAN": {"vacuum_step_hafnia_less_silica_eV": -0.087, "slab_gap_eV": 3.676, "highest_filled_state_shares": {"O": 0.94, "Si": 0.06, "Hf": 0.0, "Sc": 0.0, "Cs": 0.0}, "lowest_empty_state_shares": {"O": 0.61, "Si": 0.37, "Hf": 0.0, "Sc": 0.0, "Cs": 0.02}, "threshold_shift_V": -0.879, "largest_force_left_eV_per_angstrom": 0.071, "dopants": {"Cs": {"effective_coordination_number": 6.97, "oxygen_bond_angstrom": 3.096, "share_of_its_oxygens_on_Si": 0.82, "share_of_its_oxygens_on_Hf": 0.21}, "Sc": {"effective_coordination_number": 4.94, "oxygen_bond_angstrom": 2.083, "share_of_its_oxygens_on_Si": 0.41, "share_of_its_oxygens_on_Hf": 0.59}}, "Si_O_Si_bridges": 43, "oxygens_on_one_Si": 10, "O_O_bonds": 0}, "HSE06_on_that_structure": {"vacuum_step_hafnia_less_silica_eV": -0.21, "slab_gap_eV": 4.667}, "structure_from_the_learned_potentials": {"cell_angstrom": [10.5, 10.5, 29.0], "elements": "O Si Si Si O O O Si O O O O O O O Si O O Si Si O O Si O O Si O O Si O Si O Si O Si O O O Si O O O O O Si Si O O O Si O O O O Si O O Si O O O O O Si O Si O Si Si Si O O O O Hf O O O Hf Hf O Hf O Hf Hf O O Hf O O O O Hf O O O O Hf Hf O O O Hf O O Hf O O O O Hf O Hf Hf O O Hf Hf Hf O O O O O O O O O Hf O O Hf Hf Hf Hf O O O O Hf O O O O Sc O O O O O Cs Sc O Cs Cs O Sc Sc O Cs", "tags": "0001010110010101001110110111000101111000000100001001010101111010110001011212121111122222121211121222222211212221121212112122121111212212112221111111111111111111", "positions_angstrom": [[7.743, 0.365, 5.343], [9.655, 6.299, 7.962], [7.18, 1.645, 6.218], [7.826, 6.536, 12.169], [1.966, 5.513, 5.546], [2.632, 3.89, 9.448], [10.245, 7.582, 7.177], [1.831, 9.194, 10.073], [9.24, 0.444, 9.53], [6.762, 8.245, 5.149], [7.498, 1.3, 7.796], [0.665, 8.121, 10.325], [8.402, 5.485, 7.312], [7.382, 8.101, 11.994], [0.429, 5.288, 7.884], [10.493, 6.715, 10.688], [3.124, 0.401, 6.57], [3.268, 7.054, 7.308], [2.179, 8.717, 15.22], [2.462, 4.629, 10.873], [6.679, 5.805, 11.139], [9.973, 4.476, 5.592], [5.084, 6.136, 10.999], [4.02, 4.941, 11.285], [5.882, 6.712, 7.136], [0.613, 2.784, 12.142], [9.461, 6.585, 11.916], [6.81, 9.95, 9.987], [1.796, 0.036, 7.44], [5.55, 1.588, 6.019], [4.544, 6.226, 7.894], [4.678, 7.181, 12.176], [3.195, 3.532, 7.986], [9.383, 6.456, 9.515], [8.04, 0.586, 14.014], [9.524, 0.232, 14.707], [1.31, 5.759, 10.79], [1.057, 1.199, 8.334], [6.973, 10.341, 8.345], [4.412, 6.795, 5.01], [4.245, 4.676, 7.512], [9.366, 8.758, 5.158], [4.045, 2.17, 8.095], [2.03, 3.617, 12.025], [7.913, 9.271, 5.738], [8.308, 4.665, 5.914], [7.144, 5.593, 5.111], [2.264, 9.379, 8.485], [1.264, 0.088, 10.61], [2.872, 6.86, 5.73], [5.365, 10.351, 7.987], [4.75, 6.562, 9.466], [7.734, 9.245, 7.387], [3.102, 8.883, 11.039], [6.051, 6.814, 5.524], [0.261, 2.388, 10.591], [7.751, 3.126, 5.888], [6.86, 9.584, 11.601], [0.172, 4.09, 18.162], [5.291, 9.661, 12.235], [1.327, 9.392, 18.308], [1.903, 3.441, 6.974], [8.858, 4.906, 16.023], [0.908, 4.65, 6.451], [1.058, 1.592, 13.116], [3.994, 8.637, 12.371], [0.64, 10.018, 6.469], [0.274, 8.526, 5.978], [4.538, 0.976, 7.137], [0.177, 0.986, 9.728], [1.712, 7.989, 5.34], [7.74, 0.156, 12.431], [3.014, 7.991, 16.43], [2.168, 5.907, 22.169], [4.513, 2.274, 19.772], [10.141, 2.412, 21.962], [6.062, 0.716, 20.402], [2.169, 9.408, 22.172], [4.826, 5.996, 19.636], [5.042, 9.42, 19.805], [8.729, 2.469, 19.274], [9.219, 3.098, 17.104], [0.787, 0.644, 20.342], [3.634, 9.406, 23.569], [6.299, 0.663, 22.468], [7.414, 2.414, 22.17], [4.886, 5.912, 21.985], [6.299, 7.661, 22.468], [10.052, 2.828, 15.368], [4.929, 0.66, 23.942], [3.741, 7.871, 19.555], [7.745, 4.163, 23.986], [7.569, 7.436, 18.6], [5.744, 2.136, 18.28], [0.734, 4.287, 20.448], [7.411, 9.413, 22.173], [7.995, 1.442, 16.894], [3.634, 2.406, 23.57], [8.891, 2.411, 23.55], [10.183, 7.662, 23.917], [7.743, 0.664, 23.985], [10.14, 5.911, 21.962], [3.633, 5.906, 23.567], [4.886, 9.412, 21.986], [1.041, 7.585, 20.276], [7.382, 1.009, 18.766], [2.486, 7.656, 23.986], [6.446, 9.487, 18.364], [2.486, 4.156, 23.985], [4.93, 7.658, 23.943], [1.054, 0.657, 22.45], [8.95, 10.103, 18.604], [10.389, 9.334, 19.775], [1.054, 4.156, 22.448], [1.311, 5.277, 15.977], [2.486, 0.656, 23.99], [2.026, 4.074, 17.373], [8.891, 5.91, 23.55], [10.132, 5.97, 19.785], [9.029, 7.795, 19.984], [10.185, 4.158, 23.918], [0.394, 6.756, 17.99], [10.182, 0.661, 23.918], [4.93, 4.16, 23.944], [6.175, 7.601, 20.333], [4.887, 2.413, 21.987], [3.745, 0.297, 19.123], [8.582, 7.862, 16.795], [2.259, 7.583, 18.265], [2.005, 10.282, 15.67], [2.169, 2.405, 22.172], [10.221, 6.466, 16.144], [1.054, 7.658, 22.448], [8.89, 9.411, 23.55], [0.191, 2.481, 19.723], [7.413, 5.912, 22.171], [5.927, 6.374, 18.088], [8.439, 5.621, 18.887], [7.744, 7.661, 23.984], [6.299, 4.162, 22.468], [10.139, 9.411, 21.962], [9.902, 3.72, 12.62], [5.324, 4.129, 20.174], [3.114, 5.556, 18.415], [8.613, 9.912, 16.406], [7.706, 5.692, 13.518], [7.168, 10.095, 14.995], [3.162, 8.72, 13.783], [2.604, 2.659, 19.002], [7.672, 2.177, 14.023], [5.058, 1.525, 15.487], [8.7, 3.913, 14.131], [0.271, 1.614, 17.776], [7.986, 3.131, 10.158], [5.801, 7.234, 15.29], [0.744, 7.931, 15.102], [2.121, 0.8, 17.827], [0.831, 1.367, 15.01], [2.367, 2.396, 16.323], [3.916, 1.497, 11.077]]}, "structure_after_r2SCAN": {"cell_angstrom": [10.5, 10.5, 29.0], "elements": "O Si Si Si O O O Si O O O O O O O Si O O Si Si O O Si O O Si O O Si O Si O Si O Si O O O Si O O O O O Si Si O O O Si O O O O Si O O Si O O O O O Si O Si O Si Si Si O O O O Hf O O O Hf Hf O Hf O Hf Hf O O Hf O O O O Hf O O O O Hf Hf O O O Hf O O Hf O O O O Hf O Hf Hf O O Hf Hf Hf O O O O O O O O O Hf O O Hf Hf Hf Hf O O O O Hf O O O O Sc O O O O O Cs Sc O Cs Cs O Sc Sc O Cs", "tags": "0001010110010101001110110111000101111000000100001001010101111010110001011212121111122222121211121222222211212221121212112122121111212212112221111111111111111111", "positions_angstrom": [[7.743, 0.365, 5.343], [9.655, 6.299, 7.962], [7.18, 1.645, 6.218], [7.856, 6.62, 12.09], [1.966, 5.513, 5.546], [2.664, 3.916, 9.451], [10.245, 7.582, 7.177], [1.851, 9.26, 10.077], [9.281, 0.478, 9.575], [6.762, 8.245, 5.149], [7.498, 1.3, 7.796], [0.654, 8.233, 10.361], [8.402, 5.485, 7.312], [7.432, 8.182, 11.937], [0.429, 5.288, 7.884], [10.531, 6.796, 10.673], [3.124, 0.401, 6.57], [3.268, 7.054, 7.308], [2.213, 8.934, 15.069], [2.504, 4.724, 10.842], [6.726, 5.893, 11.041], [9.973, 4.476, 5.592], [5.124, 6.191, 10.967], [4.074, 4.985, 11.271], [5.882, 6.712, 7.136], [0.597, 2.928, 12.056], [9.503, 6.666, 11.905], [6.847, 9.976, 9.949], [1.796, 0.036, 7.44], [5.55, 1.588, 6.019], [4.544, 6.226, 7.894], [4.723, 7.253, 12.123], [3.195, 3.532, 7.986], [9.416, 6.514, 9.508], [8.045, 0.757, 13.882], [9.507, 0.42, 14.6], [1.383, 5.88, 10.71], [1.057, 1.199, 8.334], [6.973, 10.341, 8.345], [4.412, 6.795, 5.01], [4.245, 4.676, 7.512], [9.366, 8.758, 5.158], [4.045, 2.17, 8.095], [2.02, 3.763, 12.012], [7.913, 9.271, 5.738], [8.308, 4.665, 5.914], [7.144, 5.593, 5.111], [2.264, 9.379, 8.485], [1.332, 0.176, 10.612], [2.872, 6.86, 5.73], [5.365, 10.351, 7.987], [4.736, 6.601, 9.446], [7.734, 9.245, 7.387], [3.167, 8.938, 10.959], [6.051, 6.814, 5.524], [0.285, 2.495, 10.506], [7.751, 3.126, 5.888], [6.91, 9.655, 11.557], [0.235, 4.309, 17.937], [5.346, 9.74, 12.164], [1.343, 9.638, 18.084], [1.903, 3.441, 6.974], [8.899, 5.127, 15.839], [0.908, 4.65, 6.451], [1.019, 1.718, 13.004], [4.054, 8.721, 12.289], [0.64, 10.018, 6.469], [0.274, 8.526, 5.978], [4.538, 0.976, 7.137], [0.212, 1.044, 9.743], [1.712, 7.989, 5.34], [7.8, 0.259, 12.314], [3.046, 8.206, 16.268], [2.197, 6.18, 21.93], [4.534, 2.538, 19.55], [10.17, 2.685, 21.724], [6.081, 0.987, 20.161], [2.198, 9.681, 21.933], [4.841, 6.249, 19.411], [5.096, 9.678, 19.562], [8.777, 2.726, 19.049], [9.244, 3.347, 16.926], [0.844, 0.903, 20.097], [3.663, 9.679, 23.331], [6.328, 0.936, 22.229], [7.443, 2.688, 21.931], [4.915, 6.186, 21.747], [6.328, 7.934, 22.229], [10.028, 3.029, 15.163], [4.958, 0.933, 23.703], [3.787, 8.139, 19.344], [7.774, 4.436, 23.748], [7.607, 7.637, 18.4], [5.763, 2.428, 18.06], [0.783, 4.554, 20.211], [7.44, 9.686, 21.934], [7.988, 1.71, 16.684], [3.663, 2.679, 23.331], [8.92, 2.684, 23.312], [10.212, 7.935, 23.678], [7.772, 0.937, 23.746], [10.168, 6.184, 21.724], [3.662, 6.18, 23.329], [4.915, 9.685, 21.748], [1.081, 7.85, 20.039], [7.404, 1.298, 18.551], [2.515, 7.929, 23.747], [6.497, 9.758, 18.111], [2.515, 4.43, 23.747], [4.958, 7.931, 23.704], [1.083, 0.93, 22.212], [8.976, 10.384, 18.41], [10.415, 9.604, 19.549], [1.083, 4.429, 22.209], [1.329, 5.49, 15.722], [2.515, 0.929, 23.752], [2.069, 4.328, 17.134], [8.92, 6.183, 23.311], [10.179, 6.22, 19.565], [9.078, 8.038, 19.743], [10.214, 4.431, 23.68], [0.45, 6.959, 17.761], [10.211, 0.934, 23.679], [4.958, 4.433, 23.705], [6.219, 7.87, 20.086], [4.916, 2.686, 21.748], [3.794, 0.547, 18.871], [8.623, 8.08, 16.611], [2.282, 7.833, 18.096], [2.07, 10.503, 15.493], [2.198, 2.678, 21.933], [10.26, 6.693, 15.928], [1.082, 7.931, 22.209], [8.919, 9.684, 23.311], [0.25, 2.742, 19.498], [7.442, 6.185, 21.932], [5.969, 6.57, 17.878], [8.491, 5.839, 18.674], [7.773, 7.934, 23.746], [6.328, 4.435, 22.23], [10.168, 9.684, 21.724], [9.878, 3.88, 12.452], [5.343, 4.388, 19.949], [3.144, 5.809, 18.203], [8.569, 10.12, 16.277], [7.656, 5.803, 13.433], [7.135, 10.297, 14.846], [3.207, 8.877, 13.662], [2.616, 2.903, 18.776], [7.659, 2.337, 13.791], [5.064, 1.754, 15.321], [8.693, 4.068, 13.991], [0.296, 1.843, 17.528], [7.823, 2.901, 10.398], [5.802, 7.445, 15.149], [0.779, 8.174, 14.911], [2.161, 1.04, 17.637], [0.821, 1.566, 14.92], [2.395, 2.64, 16.1], [3.88, 1.612, 11.269]]}, "run_times": ["melt and quench of 2 cells with the learned potential PET-MAD, 64 runs (160 atoms): 2,066 to 4,854 s each on 4 vCPUs (AMD EPYC, Intel Xeon).", "r²SCAN relaxation, 127 runs (160 atoms): 124 to 1,353 s each on 16 vCPUs (AMD EPYC, Intel Xeon).", "HSE06 single point, 4 runs (160 atoms): 469 to 1,361 s each on 16 vCPUs (AMD EPYC, Intel Xeon)."]}